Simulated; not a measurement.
{"formula": "Sr12Ga6Sn", "space_group": "Im-3", "property": "magnetic ground state among collinear orders", "method": {"name": "r²SCAN", "program": "dft", "known_error": "On metals with no moment on V to Ni or in an f shell in our tests, it told rightly whether a magnet has a net moment or is an antiferromagnet in 4 of 7, gave moments to 7 of 18 that have no magnetic order, and made weak magnets' moments several times too large. Its competing phases and elements may have used any of our builds. Put on one zero, their energies agreed within 0.13 meV per atom in nine of ten, but about one magnetic run in fifty ended in another state."}, "notes": ["The moments are spins alone, and a site's is that within a sphere whose radius is about 0.4 of its atom's shortest bond.", "The values with spin–orbit coupling rest on a further run, with no atom moved and the spins started along c. All the others leave it out.", "The polarisation is averaged over about 0.1 eV."], "caution": "Some of these results are doubtful; see the notes after them.", "values": {"magnetic_order": "ferromagnetic", "kind_of_order_is_decided_in_this_method": true, "net_moment_μB_per_formula_unit": 4.4, "magnetisation_T": 0.074, "site_moments_μB": {"Sr": 0.06, "Ga": 0.06}, "spin_polarisation_at_fermi_level_percent": 55, "with_spin_orbit": {"net_spin_moment_μB_per_formula_unit": 5.57}, "without_it_on_the_same_k_points": {"net_spin_moment_μB_per_formula_unit": 5.59}, "list_of_orders": [{"order": "parallel spins", "energy_meV_per_magnetic_atom": 0}, {"order": "no moments", "energy_meV_per_magnetic_atom": 35}]}, "structure": {"cell": {"a": 11.163}, "sites": [["Sr", "24g", 0, 0.1856, 0.2969], ["Ga", "12e", 0.1125, 0, 0.5], ["Sn", "2a", 0, 0, 0]], "relaxed_in": "r²SCAN", "starting_structure": "a calculated one from the Alexandria database"}, "ground_state": {"method": "r²SCAN", "program": "dft", "energy_above_hull_meV_per_atom": 79}, "notes_on_the_results": {"notes": ["By their coarse meshes of k-points, the list's energies can be several meV off.", "DFT often gives a metal weak moments that the real one lacks, so this one's may not be real.", "This is the lowest state found from seven collinear starts. The list's distances and energies, per Sr or Ga atom, are from rougher runs with fewer k-points, on the structure relaxed from parallel spins. With the two compared states relaxed and with the full k-points, the best other state lies 33 meV per Sr or Ga atom higher. Most of the moment lies outside the spheres of the atoms that count as magnetic, so these energies aren't couplings between those atoms' spins.", "It isn't a half-metal: the majority spin has a gap of 0.07 eV, but the Fermi level lies 0.08 eV below it."]}}